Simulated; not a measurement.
{"material": "amorphous Hf₀.₇Mg₀.₃O₁.₇ on monolayer WSe₂", "family": "amorphous insulators on monolayer channels", "design": {"channel": "WSe2", "host": "Hf", "guest": "Mg", "share": 0.3, "nitrogen": 0}, "what": "one periodic stack of amorphous Hf₀.₇Mg₀.₃O₁.₇ and monolayer WSe₂, with two interfaces", "formula": "Hf33Mg14W12H8O84Se24", "method": "A stack is periodic, with one perfect trigonal prismatic sheet of 12 formula units between the two faces of a film of the insulator. The film was melted and quenched alone by the learned potential PET-MAD, with every mass set to 25 u, and four hydrogens on each face, which extra anions balance (two H₂O in an oxide). Restraints kept it within 21 Å, the anions apart, and each hydrogen on an anion near its face. That potential, with D3's dispersion, laid the sheet on the film and set the stack's height. Then r²SCAN+rVV10 relaxed its atoms for up to about eight steps at Γ, and r²SCAN at one other k-point lined up the sheet and the film's middle by the potentials at their atoms. The insulator's edges are medians over 6 cells of the glass alone, which PET-MAD quenched and r²SCAN relaxed. They are from PBE0 with 1/ε∞ of exact exchange, in one snapshot of PET-MAD's zero-point and 300 K vibrations. The sheet is cut from the 2H crystal, as r²SCAN+rVV10 relaxes that. Its edges are the free sheet's in HSE06, each moved as spin–orbit coupling moves r²SCAN's. The code is our DFT code, but for the crystal, the spin–orbit shifts and the glass's ε∞, which are VASP's.", "check_against_measurements": {"summary": "This method failed its check, against 20 barriers for holes by photoemission on MoS₂ and WS₂ of one or more layers. A change of insulator was 1.31 eV off (root mean square), where 0.5 was allowed and predicting no change gives 1.28. The values were 1.0 eV off, and the worst, one each of TiO₂ and ZnO, 2.5 eV. Three changes of channel on silica were 0.95 eV off, against 0.57. Six conduction edges by internal photoemission were from 0.4 eV too low to 1.4 eV too high. These figures are from before hydrogen was tethered to the anions in the melt. The channel's gap, which the barrier for electrons subtracts, is unchecked, as are the density, the permittivity and the bonds.", "properties": {}}, "caveats": ["The barriers rest on the dipoles of the film's faces, which the potential and the assumed amount of hydrogen set, and the standard errors leave that out. The potential feels no long-range field, and nothing keeps a film unpolarised. So a stack's barriers are for the film's middle, between faces whose own can differ by 2 eV. An insulator that is grown on a sheet may meet it quite differently, and its screening of the sheet's gap isn't included.", "A stack has a gap if r²SCAN gives it over 0.3 eV at its one k-point. The others are averaged in, and the mean is unsound if they are the majority.", "By our own rule, a cell is partly crystallised if its cations' strongest Bragg peak is over half a perfect crystal's. Glassy ones have 0.15 to 0.4 of it, and some lie between.", "The hybrid's gaps of these glasses can miss those of real films by about 2 eV either way. Silica's is 9.9 eV against a measured 8.9 (Afanas'ev and Stesmans, 2000).", "The quick quench leaves defects in some films, such as molecules of water, or silicon with under four anions."], "this_stack": {"electron_barrier_ev": 2.412, "hole_barrier_ev": 1.913, "r2scan_gap_at_one_k_point_ev": 2.193}, "mean_of_all_stacks": {"electron_barrier_ev": 1.982, "hole_barrier_ev": 2.342, "percent_with_a_gap": 100.0}, "partly_crystallised": false, "strongest_bragg_peak_of_the_cations": 0.277, "closest_pair_across_without_hydrogen": {"atoms": "Se–O", "angstrom": 2.87}, "hydrogens_on_no_anion": 0, "oxygens_with_two_or_more_hydrogens": 0, "quench_ps": 13.8, "structure_from_learned_potential": {"lattice_angstrom": [[11.424, 0.0, 0.0], [-5.712, 9.894, 0.0], [0.0, 0.0, 23.863]], "sites_fractional": [["W", 0.1614, 0.6659, 0.066], ["Se", 0.8285, 0.3323, 0.9947], ["Se", 0.8259, 0.3336, 0.1307], ["W", 0.3275, 0.9982, 0.0655], ["Se", 0.997, 0.6675, 0.9951], ["Se", 0.9924, 0.664, 0.1352], ["W", 0.1602, 0.1653, 0.0651], ["Se", 0.8277, 0.832, 0.9955], ["Se", 0.8263, 0.8319, 0.1354], ["W", 0.3285, 0.5002, 0.0656], ["Se", 0.9947, 0.1652, 0.9954], ["Se", 0.993, 0.1656, 0.1344], ["W", 0.4942, 0.8321, 0.0659], ["Se", 0.1627, 0.5005, 0.9954], ["Se", 0.1613, 0.4987, 0.1357], ["W", 0.4961, 0.3331, 0.0641], ["Se", 0.1593, 0.9958, 0.9971], ["Se", 0.1589, 0.9986, 0.1345], ["W", 0.661, 0.6656, 0.0652], ["Se", 0.3272, 0.3329, 0.9959], ["Se", 0.3303, 0.3323, 0.1335], ["W", 0.8265, 0.998, 0.0652], ["Se", 0.4941, 0.6662, 0.9957], ["Se", 0.4951, 0.6658, 0.1357], ["W", 0.6588, 0.1638, 0.0638], ["Se", 0.3278, 0.8316, 0.9962], ["Se", 0.3275, 0.8329, 0.1358], ["W", 0.8276, 0.5015, 0.0636], ["Se", 0.4918, 0.1638, 0.9945], ["Se", 0.4954, 0.167, 0.1341], ["W", 0.992, 0.83, 0.0659], ["Se", 0.6608, 0.5003, 0.994], ["Se", 0.6616, 0.4991, 0.1343], ["W", 0.996, 0.3331, 0.0647], ["Se", 0.66, 0.997, 0.9952], ["Se", 0.6611, 0.0004, 0.1348], ["O", 0.8198, 0.8992, 0.7553], ["Hf", 0.4454, 0.7098, 0.3368], ["O", 0.8133, 0.9504, 0.609], ["O", 0.4826, 0.3574, 0.6079], ["Hf", 0.4953, 0.4987, 0.6667], ["O", 0.7224, 0.3975, 0.6549], ["Hf", 0.7503, 0.0168, 0.7945], ["Hf", 0.1365, 0.3898, 0.6491], ["O", 0.4453, 0.8392, 0.3987], ["O", 0.7916, 0.5955, 0.5626], ["Hf", 0.435, 0.5524, 0.4482], ["Hf", 0.2888, 0.2087, 0.7445], ["Mg", 0.6091, 0.4592, 0.5497], ["Mg", 0.6081, 0.1363, 0.5456], ["O", 0.7677, 0.2356, 0.4186], ["O", 0.3288, 0.1333, 0.6752], ["O", 0.9536, 0.867, 0.3615], ["Hf", 0.5194, 0.962, 0.6741], ["Mg", 0.6183, 0.685, 0.7892], ["O", 0.9659, 0.4304, 0.6611], ["Hf", 0.9056, 0.1595, 0.4264], ["Mg", 0.4391, 0.2763, 0.4495], ["O", 0.8574, 0.2708, 0.2518], ["O", 0.9761, 0.1154, 0.5001], ["O", 0.4703, 0.8315, 0.6056], ["Hf", 0.7687, 0.2502, 0.3295], ["O", 0.8842, 0.0584, 0.861], ["O", 0.5826, 0.6473, 0.5998], ["O", 0.1881, 0.3012, 0.2496], ["O", 0.1177, 0.8963, 0.4587], ["O", 0.7065, 0.0179, 0.7004], ["O", 0.2025, 0.1238, 0.8909], ["Hf", 0.9389, 0.6797, 0.3557], ["Hf", 0.1185, 0.5223, 0.5209], ["Hf", 0.4154, 0.1217, 0.3293], ["O", 0.0353, 0.4008, 0.447], ["O", 0.4146, 0.5197, 0.3008], ["Mg", 0.5175, 0.2354, 0.6516], ["O", 0.2655, 0.924, 0.3463], ["O", 0.9281, 0.8457, 0.5402], ["O", 0.2405, 0.1506, 0.3264], ["Hf", 0.3111, 0.8632, 0.572], ["O", 0.2813, 0.1885, 0.4972], ["O", 0.8905, 0.4604, 0.3584], ["O", 0.4736, 0.6121, 0.7282], ["Hf", 0.7455, 0.5032, 0.7314], ["O", 0.7736, 0.6513, 0.7874], ["Mg", 0.259, 0.5054, 0.252], ["O", 0.1336, 0.1275, 0.5921], ["O", 0.3926, 0.3853, 0.3959], ["O", 0.636, 0.8342, 0.3048], ["O", 0.3778, 0.146, 0.7974], ["O", 0.297, 0.5445, 0.5029], ["O", 0.0447, 0.7675, 0.2835], ["O", 0.6711, 0.3294, 0.5209], ["O", 0.1883, 0.5356, 0.7103], ["Hf", 0.3009, 0.4905, 0.7712], ["Hf", 0.0987, 0.506, 0.3776], ["Hf", 0.8035, 0.245, 0.7003], ["Hf", 0.8452, 0.4349, 0.5923], ["O", 0.5385, 0.7372, 0.4975], ["Mg", 0.2466, 0.001, 0.8488], ["O", 0.886, 0.197, 0.7631], ["O", 0.7577, 0.3482, 0.7627], ["O", 0.3171, 0.8852, 0.8626], ["O", 0.2827, 0.3659, 0.6995], ["O", 0.2842, 0.6329, 0.8215], ["O", 0.5831, 0.1141, 0.3153], ["Hf", 0.1034, 0.6466, 0.6733], ["O", 0.5873, 0.1517, 0.7023], ["Hf", 0.0866, 0.9655, 0.3001], ["Hf", 0.5668, 0.4827, 0.341], ["Hf", 0.2835, 0.8922, 0.428], ["O", 0.2985, 0.0042, 0.2527], ["O", 0.0442, 0.3554, 0.5683], ["O", 0.4742, 0.4451, 0.5005], ["Hf", 0.9854, 0.7151, 0.5132], ["Hf", 0.4341, 0.8542, 0.8159], ["Hf", 0.2351, 0.3207, 0.3419], ["O", 0.598, 0.8278, 0.8246], ["O", 0.183, 0.7304, 0.5031], ["O", 0.7088, 0.6222, 0.6759], ["O", 0.0891, 0.2197, 0.3946], ["O", 0.3231, 0.4624, 0.6063], ["Mg", 0.0706, 0.1134, 0.8364], ["Hf", 0.5899, 0.9124, 0.4625], ["Mg", 0.2329, 0.8098, 0.28], ["O", 0.8801, 0.6308, 0.4404], ["Mg", 0.9794, 0.1944, 0.2684], ["O", 0.2319, 0.6319, 0.5953], ["O", 0.0606, 0.9249, 0.8174], ["O", 0.2968, 0.5572, 0.3904], ["O", 0.5146, 0.3171, 0.3003], ["O", 0.7548, 0.6238, 0.3259], ["O", 0.9709, 0.2034, 0.6564], ["O", 0.4353, 0.9458, 0.4981], ["Hf", 0.105, 0.0365, 0.5117], ["O", 0.2058, 0.2937, 0.7998], ["O", 0.7229, 0.068, 0.5131], ["O", 0.4015, 0.8557, 0.735], ["O", 0.9286, 0.4991, 0.5106], ["O", 0.5964, 0.0517, 0.8119], ["O", 0.459, 0.526, 0.826], ["Mg", 0.3194, 0.3048, 0.5628], ["Hf", 0.9419, 0.8205, 0.7566], ["O", 0.1836, 0.9366, 0.5634], ["O", 0.9694, 0.6536, 0.7255], ["Mg", 0.5647, 0.1934, 0.781], ["O", 0.7726, 0.2203, 0.6025], ["Mg", 0.7615, 0.825, 0.3621], ["Hf", 0.4219, 0.6526, 0.5712], ["O", 0.7582, 0.9589, 0.4178], ["O", 0.4097, 0.104, 0.414], ["O", 0.01, 0.6324, 0.5989], ["Hf", 0.7837, 0.4123, 0.4467], ["O", 0.9855, 0.0269, 0.26], ["O", 0.6254, 0.4027, 0.409], ["O", 0.3114, 0.6926, 0.2789], ["O", 0.5751, 0.6637, 0.3884], ["O", 0.468, 0.052, 0.6043], ["O", 0.8701, 0.1575, 0.34], ["O", 0.9544, 0.8519, 0.6644], ["O", 0.099, 0.0585, 0.7206], ["O", 0.5292, 0.3836, 0.7259], ["Mg", 0.8999, 0.0218, 0.6886], ["Hf", 0.1555, 0.9961, 0.6439], ["Hf", 0.8843, 0.1315, 0.5732], ["O", 0.1155, 0.4087, 0.3117], ["Hf", 0.7952, 0.7585, 0.608], ["O", 0.2242, 0.846, 0.6537], ["O", 0.1271, 0.6905, 0.3862], ["H", 0.3257, 0.0447, 0.2161], ["H", 0.838, 0.303, 0.2176], ["H", 0.2219, 0.2524, 0.2288], ["H", 0.663, 0.9109, 0.281], ["H", 0.2005, 0.6308, 0.8291], ["H", 0.4403, 0.4912, 0.8634], ["H", 0.8516, 0.9922, 0.8906], ["H", 0.2752, 0.2136, 0.8973]]}, "structure_after_r2scan": {"lattice_angstrom": [[11.424, 0.0, 0.0], [-5.712, 9.894, 0.0], [0.0, 0.0, 23.863]], "sites_fractional": [["W", 0.0981, 0.641, 0.0609], ["Se", 0.7663, 0.3081, 0.9896], ["Se", 0.763, 0.3077, 0.1281], ["W", 0.2639, 0.9737, 0.0589], ["Se", 0.9334, 0.6424, 0.99], ["Se", 0.9302, 0.6399, 0.1307], ["W", 0.0981, 0.1398, 0.0592], ["Se", 0.7658, 0.8085, 0.9903], ["Se", 0.7644, 0.8075, 0.1304], ["W", 0.2655, 0.4755, 0.0599], ["Se", 0.9317, 0.1422, 0.9904], ["Se", 0.9331, 0.1413, 0.13], ["W", 0.4317, 0.808, 0.0603], ["Se", 0.0986, 0.4754, 0.9903], ["Se", 0.0997, 0.4747, 0.1309], ["W", 0.4337, 0.3088, 0.0575], ["Se", 0.0955, 0.9716, 0.9896], ["Se", 0.0988, 0.9745, 0.1299], ["W", 0.5981, 0.641, 0.0598], ["Se", 0.2641, 0.309, 0.9892], ["Se", 0.268, 0.3068, 0.1272], ["W", 0.7649, 0.9749, 0.0603], ["Se", 0.4316, 0.6418, 0.9898], ["Se", 0.4317, 0.6408, 0.1305], ["W", 0.598, 0.1393, 0.0587], ["Se", 0.264, 0.8057, 0.99], ["Se", 0.2651, 0.8091, 0.1303], ["W", 0.7651, 0.4759, 0.0592], ["Se", 0.4314, 0.1393, 0.9882], ["Se", 0.4326, 0.1427, 0.1274], ["W", 0.9315, 0.807, 0.0607], ["Se", 0.6001, 0.4771, 0.9884], ["Se", 0.5977, 0.4737, 0.1292], ["W", 0.9329, 0.3084, 0.0603], ["Se", 0.5981, 0.9726, 0.9891], ["Se", 0.5985, 0.9752, 0.1302], ["O", 0.8337, 0.8955, 0.7608], ["Hf", 0.4599, 0.7181, 0.3389], ["O", 0.8267, 0.9515, 0.6098], ["O", 0.5035, 0.3641, 0.608], ["Hf", 0.511, 0.5016, 0.6674], ["O", 0.7399, 0.3974, 0.6501], ["Hf", 0.7639, 0.0118, 0.7992], ["Hf", 0.1565, 0.3979, 0.6516], ["O", 0.4605, 0.8503, 0.4003], ["O", 0.8009, 0.6367, 0.5501], ["Hf", 0.4505, 0.5608, 0.4527], ["Hf", 0.3062, 0.2088, 0.7421], ["Mg", 0.6363, 0.4651, 0.5518], ["Mg", 0.6348, 0.1429, 0.5456], ["O", 0.7852, 0.247, 0.4176], ["O", 0.3376, 0.1346, 0.6707], ["O", 0.9734, 0.8795, 0.3631], ["Hf", 0.542, 0.9662, 0.6761], ["Mg", 0.6327, 0.6824, 0.7924], ["O", 0.9794, 0.4269, 0.667], ["Hf", 0.9116, 0.16, 0.4275], ["Mg", 0.458, 0.29, 0.4501], ["O", 0.8799, 0.2898, 0.251], ["O", 0.9864, 0.1088, 0.4977], ["O", 0.4562, 0.8274, 0.6095], ["Hf", 0.7879, 0.2644, 0.3293], ["O", 0.9021, 0.0485, 0.8639], ["O", 0.5932, 0.667, 0.6077], ["O", 0.2045, 0.3132, 0.2521], ["O", 0.1399, 0.9027, 0.464], ["O", 0.7227, 0.0119, 0.7053], ["O", 0.2276, 0.128, 0.8917], ["Hf", 0.956, 0.6916, 0.357], ["Hf", 0.1315, 0.5292, 0.5246], ["Hf", 0.4292, 0.1361, 0.3279], ["O", 0.0482, 0.4168, 0.4489], ["O", 0.4304, 0.533, 0.3037], ["Mg", 0.5344, 0.2383, 0.6528], ["O", 0.2899, 0.9347, 0.3446], ["O", 0.0026, 0.8727, 0.5625], ["O", 0.2501, 0.1568, 0.329], ["Hf", 0.339, 0.9062, 0.5715], ["O", 0.2913, 0.217, 0.4925], ["O", 0.9098, 0.4747, 0.3584], ["O", 0.4911, 0.6115, 0.7311], ["Hf", 0.7647, 0.5018, 0.7289], ["O", 0.7844, 0.6435, 0.7866], ["Mg", 0.2746, 0.5153, 0.256], ["O", 0.1286, 0.1435, 0.5906], ["O", 0.4083, 0.3972, 0.398], ["O", 0.6496, 0.8422, 0.3062], ["O", 0.3927, 0.1437, 0.7957], ["O", 0.3081, 0.5465, 0.5072], ["O", 0.0607, 0.7761, 0.2847], ["O", 0.698, 0.3358, 0.5232], ["O", 0.2016, 0.5331, 0.7154], ["Hf", 0.3169, 0.4893, 0.7736], ["Hf", 0.1171, 0.5205, 0.38], ["Hf", 0.824, 0.2414, 0.7047], ["Hf", 0.8672, 0.4118, 0.5934], ["O", 0.5463, 0.7454, 0.502], ["Mg", 0.2649, 0.0007, 0.848], ["O", 0.9025, 0.1914, 0.7681], ["O", 0.7766, 0.3495, 0.763], ["O", 0.3377, 0.8881, 0.8657], ["O", 0.3014, 0.3698, 0.7008], ["O", 0.3025, 0.6347, 0.8234], ["O", 0.6009, 0.1358, 0.3131], ["Hf", 0.1161, 0.6471, 0.6714], ["O", 0.6063, 0.1532, 0.7044], ["Hf", 0.1002, 0.9757, 0.2992], ["Hf", 0.5812, 0.4939, 0.3438], ["Hf", 0.3069, 0.907, 0.4258], ["O", 0.3028, 0.0159, 0.2514], ["O", 0.036, 0.3566, 0.5692], ["O", 0.5033, 0.4595, 0.5019], ["Hf", 0.9967, 0.7188, 0.5167], ["Hf", 0.4478, 0.8552, 0.8158], ["Hf", 0.2477, 0.3287, 0.3455], ["O", 0.6077, 0.8243, 0.8269], ["O", 0.1978, 0.7385, 0.5184], ["O", 0.7259, 0.6183, 0.6729], ["O", 0.099, 0.2302, 0.3963], ["O", 0.3422, 0.4635, 0.6077], ["Mg", 0.0893, 0.1114, 0.836], ["Hf", 0.6057, 0.9183, 0.4638], ["Mg", 0.249, 0.8215, 0.2779], ["O", 0.8994, 0.6414, 0.4407], ["Mg", 0.9949, 0.2064, 0.2697], ["O", 0.2209, 0.5926, 0.6065], ["O", 0.0786, 0.9233, 0.8176], ["O", 0.3126, 0.569, 0.3942], ["O", 0.52, 0.331, 0.3003], ["O", 0.7701, 0.6385, 0.3293], ["O", 0.9874, 0.2066, 0.6604], ["O", 0.4596, 0.9654, 0.497], ["Hf", 0.1303, 0.0525, 0.5103], ["O", 0.2246, 0.2915, 0.8008], ["O", 0.7481, 0.0792, 0.5094], ["O", 0.4115, 0.863, 0.7343], ["O", 0.9422, 0.5099, 0.5134], ["O", 0.6117, 0.0517, 0.8137], ["O", 0.4753, 0.5238, 0.8293], ["Mg", 0.3388, 0.3112, 0.5644], ["Hf", 0.9546, 0.8152, 0.7585], ["O", 0.2645, 0.0261, 0.564], ["O", 0.984, 0.6544, 0.7256], ["Mg", 0.5821, 0.1949, 0.7824], ["O", 0.7863, 0.2037, 0.6071], ["Mg", 0.7755, 0.8272, 0.3623], ["Hf", 0.4294, 0.6567, 0.5762], ["O", 0.7694, 0.9608, 0.4166], ["O", 0.4227, 0.1176, 0.4126], ["O", 0.0017, 0.6195, 0.6032], ["Hf", 0.8056, 0.4247, 0.447], ["O", 0.0006, 0.0386, 0.2594], ["O", 0.6438, 0.4107, 0.4095], ["O", 0.3243, 0.7017, 0.2814], ["O", 0.5885, 0.6727, 0.3921], ["O", 0.5044, 0.0674, 0.6071], ["O", 0.8797, 0.1629, 0.3395], ["O", 0.9618, 0.8569, 0.6709], ["O", 0.1149, 0.0653, 0.7201], ["O", 0.5473, 0.3817, 0.7241], ["Mg", 0.9159, 0.0237, 0.6943], ["Hf", 0.1559, 0.0016, 0.6399], ["Hf", 0.9148, 0.1337, 0.5757], ["O", 0.1305, 0.4189, 0.3147], ["Hf", 0.8105, 0.7641, 0.6116], ["O", 0.216, 0.8466, 0.644], ["O", 0.1476, 0.706, 0.3911], ["H", 0.3271, 0.0575, 0.2149], ["H", 0.8527, 0.3149, 0.217], ["H", 0.24, 0.2652, 0.2317], ["H", 0.6798, 0.9297, 0.2897], ["H", 0.2166, 0.6288, 0.8304], ["H", 0.4574, 0.4923, 0.8673], ["H", 0.8731, 0.9732, 0.8893], ["H", 0.302, 0.2178, 0.8851]]}, "definitions": "The barrier for holes is the channel's valence edge less the insulator's, and that for electrons is the insulator's conduction edge less the channel's. By our own rule, the glass's valence edge passes over one filled level for every 20 anions, which in oxides usually puts it 0.2 to 0.7 eV under the highest, and with nitrogen can put it further. Its conduction edge passes over up to as many empty levels that are spread over fewer than ten atoms.", "run_times": ["r²SCAN and HSE06 on the channel in our DFT code, 2 runs (3 to 12 atoms): 24 to 45 s each on 16 vCPUs (AMD EPYC, Intel Xeon).", "melt, quench and vibrations of the glass with PET-MAD, 6 runs (108 atoms): 838 to 2,374 s each on 4 vCPUs (AMD EPYC, Intel Xeon).", "r²SCAN relaxation of the glass in our DFT code, 6 runs (108 atoms): 96 to 877 s each on 16 vCPUs (AMD EPYC).", "levels of the glass in our DFT code, once with HSE06 and twice with dielectric-dependent PBE0, 6 runs (108 atoms): 447 to 866 s each on 16 vCPUs (AMD EPYC).", "melt and quench of the film with PET-MAD, 16 runs (139 atoms): 1,595 to 2,445 s each on 4 vCPUs (AMD EPYC).", "relaxation of the sheet on the film with PET-MAD and D3, 16 runs (175 atoms): 423 to 785 s each on 4 vCPUs (AMD EPYC).", "r²SCAN+rVV10 relaxation of the stack in our DFT code, 16 runs (175 atoms): 116 to 274 s each on 16 vCPUs (AMD EPYC, Intel Xeon)."]}